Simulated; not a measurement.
{"formula": "BaCu2BSe4", "space_group": "I-42m", "property": "optical response and colour of a metal", "method": {"name": "r²SCAN", "program": "dft", "known_error": "In our tests on 21 metals, its reflectance near 633 nm missed the measured one by 4 percentage points in the median, but by 19 to 28 in copper, TiN and AuAl₂, and in an earlier test by 38 in VN."}, "notes": ["The spectrum is that of independent particles, without local fields or spin–orbit coupling. The free electrons' damping isn't calculated, but taken as 0.1 eV. The transitions between bands are smeared by 0.1 eV, and their lifetimes, which would smooth peaks and dips, are left out.", "A reflectance is a flat surface's at normal incidence, and the colour is that of its mirror reflection in daylight. They and ε are means over polarisations. The film is free-standing and has that mean ε, and the sunlight is AM1.5G. The sphere is far smaller than the wavelength, and a value for a range is a mean over photon energy. The dip is the lowest clear local minimum from 390 to 750 nm, and its place is only rough.", "r²SCAN puts the filled d bands of Cu too high, so any transitions from them begin too low, in a true metal by some tenths of an eV.", "The lowest plasmon is taken as the first energy at which ε₁ rises through zero with an ε₂ under 2, or under 5 if that zero is sharp. The strongest peak of energy loss can lie far higher. Over 8 eV ε₁ often grazes zero, so the plasmon can be many eV wide, and another zero could have counted. Its energy hasn't been tested against measurement."], "values": {"unscreened_plasma_energy_of_free_electrons_eV": 2.11, "least_unscreened_plasma_energy_over_polarisations_eV": 2.01, "polarisation_of_plasmon_and_onset": "none, as they are those of the mean ε", "lowest_plasmon_eV": 14.46, "interband_onset_eV": null, "reflectance_percent": {"450 nm": 23, "550 nm": 18, "633 nm": 14, "650 nm": 14}, "permittivity_at_633_nm": {"ε1": 4.5, "ε2": 1.2}, "dip_in_reflectance": {"wavelength_nm": 670, "reflectance_percent": 14}, "interband_ε2": {"0.5 eV": 26, "0.75 eV": 8.1, "1 eV": 3.4, "1.25 eV": 2.9, "1.5 eV": 2.4, "2 eV": 1.1, "3 eV": 3.4, "5 eV": 7.8}, "colour_CIELAB": {"L*": 49, "a*": -2, "b*": -10, "C*": 11}, "sunlight_absorbed_by_an_opaque_piece_percent": 75, "daylight_through_a_10_nm_film_percent": 83, "width_of_hyperbolic_range_eV": 0.0, "absorption_of_a_small_sphere_in_water_um2_per_um3": {"400 to 700 nm": 4.0, "700 to 1350 nm": 11}, "mean_interband_ε2_from_800_to_2500_nm": 7.2}, "structure": {"cell": {"a": 6.494, "c": 8.193}, "sites": [["Ba", "2a", 0, 0, 0], ["Cu", "4d", 0, 0.5, 0.25], ["B", "2b", 0, 0, 0.5], ["Se", "8i", 0.1829, 0.1829, 0.3535]], "relaxed_in": "r²SCAN", "starting_structure": "a calculated one from the Alexandria database"}, "ground_state": {"method": "r²SCAN", "program": "dft", "energy_above_hull_meV_per_atom": 70, "magnetic_order": "none"}, "notes_on_the_results": {"notes": ["The free electrons' plasma energy is 2.11 eV (2.2 across c and 2.0 along c). The mean ε₁ first rises through zero at 1.07 eV, but with an ε₂ of 3.6 that is too damped to count as a plasmon. With such a loss a zero counts only if its width is under a fifth of its energy, and this one's width is 0.46 eV. The lowest zero that is sharp, or has little loss, is the plasmon at 14.46 eV. By axis, the lowest plasmons are: none under 8 eV (a zero at 1.07 eV is too damped) across c and 1.08 eV along c.", "Up to 8 eV, the mean ε₂ of the transitions between bands has local peaks of 26 at 0.5 eV and 9.0 at 6.2 eV. It is already over 1 at 0.3 eV, the lowest energy that is looked at, so no onset is given. But it falls under 1 higher up. Counting only energies below 5 eV, it stays there longest from 2.04 eV, and that stretch ends at 2.24 eV. A clear window, in which it stays under 1 just above the plasmon, is looked for only where the plasmon lies under 5 eV.", "Between 0.5 and 5 eV, a small sphere of it in water absorbs with its most prominent peak at 0.96 eV, where its cross-section for each volume is 23 μm² per μm³ and ε is −2.0 + 2.7i for the polarisation that absorbs most. The sphere's plasmon needs ε₁ near −3.5 and a small ε₂.", "From 7.09 eV to 8 eV, the highest that is looked at, ε₁ is negative for one polarisation and positive for another. But to count as hyperbolic it has to be larger in size than ε₂ in both, and no such range is 0.05 eV wide. Within that stretch it comes nearest at 7.35 eV, where ε is −1.1 + 6.6i across c and 1.3 + 7.6i along c."]}, "run_times": {"this_property": ["r²SCAN single point with independent-particle optics (8 atoms, 7×7×7 k-mesh, 113 bands, k·p interpolation between the k-points): 84 s on 4 vCPUs (AMD EPYC)."]}}